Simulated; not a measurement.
{"formula": "GaAs", "space_group": "F-43m", "property": "a dopant's or impurity's charge states, levels and formation energy", "of": {"defect": "interstitial Fe"}, "series": ["Guests between the atoms in GaAs (F-43m)", "Fe between the atoms in different crystals"], "results": {"r²SCAN": {"method": {"name": "r²SCAN supercell at one k-point, searched from several starting structures in PBEsol, with more supplied afterwards, corrected for its size, and set against HSE06's band edges, with the energies of the states that are stable or nearly so from a larger supercell of 128 atoms at four k-points", "program": "VASP 6.6.1 for the supercells and the alignment of the band edges, and our DFT code for the host's permittivities, gap in HSE06 and competing phases, with our own scripts for the search, the relaxations and the size correction", "known_error": "As it's run here, against 10 measured levels of interstitials (all in Si or Ge), this method was 0.08 eV off on average, or 7% of the gap (18% at worst), where guessing mid-gap is 27% off. Any that it didn't find in the gap (2) count as at its edge. That passed our mark. The tests of the method as it's run here weren't blind: the calculation, and our rules for which values count, were refined after results on those cases had been seen, though nothing was fitted to them. Formation energies were checked only for 8 interstitial 3d metals in Si, and were 0.43 eV (16%) from measured ones on average, and mostly too low.", "formation_energies": "They are VASP's, all lowered by 0.01 eV, which is our DFT code's difference from it on single points at a charge of +1, each with its own elements. That is because VASP's PAW files here are lighter."}, "values": {"host_band_gap_in_HSE06_eV": 1.36, "stable_charges": [2, 1, 0], "transition_levels": [{"charges": "+2/+1", "above_valence_band_eV": 0.14, "below_conduction_band_eV": 1.22}, {"charges": "+1/0", "above_valence_band_eV": 1.03, "below_conduction_band_eV": 0.33}], "formation_energy_with_fermi_level_at_valence_band_top_eV": {"+2": 1.59, "+1": 1.73, "0": 2.75, "-1": 4.48, "-2": 6.34}, "formation_energy_with_fermi_level_in_mid_gap_eV": 2.4, "growth_for_these_energies": {"favours_the_defect": "most", "chemical_potentials_from_elements_at_0_K_eV": {"Fe": 0.0}, "in_equilibrium_with": ["elemental Fe"]}, "unpaired_electrons": {"+2": 4, "+1": 3, "0": 2}, "capture_of_a_carrier": {"check_of_the_relaxation_energy": {"method": "r²SCAN in VASP, on its own structures, corrected for each cell's size", "in_the_first_supercell_at_one_k_point_eV": 0.17, "in_128_atoms_with_four_k_points_eV": 0.17}, "charge_before": 0, "captures": "hole", "zero_phonon_line_eV": 1.03, "relaxation_energy_eV": 0.17, "mean_phonon_energy_meV": 23, "huang_rhys_factor": 7.3, "classical_barrier_to_nonradiative_capture_eV": 1.06, "emission_peak_if_radiative_eV": 0.85, "emission_width_at_300_K_eV": 0.23}}, "bader_charges": {"method": "Bader's partition of r²SCAN's density in our DFT code, on VASP's structures and spins, in units of e. They are usually much smaller than formal charges.", "by_the_cell's_charge": {"+2": {"guest": 0.72, "nearest_neighbours": [{"element": "Ga", "count": 6, "mean_charge": 0.75, "in_the_perfect_crystal": 0.77}, {"element": "As", "count": 4, "mean_charge": -0.8, "in_the_perfect_crystal": -0.77}]}, "+1": {"guest": 0.55, "nearest_neighbours": [{"element": "Ga", "count": 4, "mean_charge": 0.69, "in_the_perfect_crystal": 0.77}, {"element": "As", "count": 6, "mean_charge": -0.77, "in_the_perfect_crystal": -0.77}]}, "0": {"guest": 0.33, "nearest_neighbours": [{"element": "Ga", "count": 4, "mean_charge": 0.68, "in_the_perfect_crystal": 0.77}, {"element": "As", "count": 6, "mean_charge": -0.78, "in_the_perfect_crystal": -0.77}]}}}, "second_code": {"method": "Our DFT code repeated the stable states in r²SCAN as single points on VASP's structures and spins, with its own PAW files and its own energies of the elements. It then searched each for a lower electronic state, with the spin free and the atoms held. The structures, the band edges, any change in a larger supercell and any hydrogen-like estimate are taken from the first calculation, so those aren't checked.", "levels_above_valence_band": {"(+2/+1)": {"VASP_eV": 0.14, "dft_eV": 0.14, "difference_as_percent_of_the_gap": 0.4}, "(+1/0)": {"VASP_eV": 1.03, "dft_eV": 1.04, "difference_as_percent_of_the_gap": 1.1}}, "formation_energy_from_the_elements_in_mid_gap": {"VASP_eV": 2.41, "dft_eV": 2.4, "difference_as_percent": -0.3}, "search_by_charge": {"+2": "It found no state more than 0.05 eV lower.", "+1": "It found no state more than 0.05 eV lower.", "0": "It found no state more than 0.05 eV lower."}}}, "HSE06": {"method": {"name": "HSE06 supercell at one k-point, with the atoms relaxed from where r²SCAN left them after a search in PBEsol, and from the structures that were supplied afterwards, and corrected for its size, with r²SCAN's changes of energy in a larger supercell of 128 atoms at four k-points", "program": "Our DFT code, after the semilocal runs in VASP 6.6.1, with our own scripts for the search, the relaxations and the size correction", "known_error": "As it's run here, against 9 measured levels of interstitials (all in Si or Ge), this method was 0.13 eV off on average, or 12% of the gap (28% at worst), where guessing mid-gap is 26% off. Any that it didn't find in the gap (2) count as at its edge. That missed our pass mark, since it lacked over a fifth of the levels. It gave no value for 1 more. The tests of the method as it's run here weren't blind: the calculation, and our rules for which values count, were refined after results on those cases had been seen, though nothing was fitted to them."}, "values": {"host_band_gap_eV": 1.36, "stable_charges": [2, 1, 0], "further_charges_may_be_stable": true, "transition_levels": [{"charges": "+2/+1", "above_valence_band_eV": 0.17, "below_conduction_band_eV": 1.19}, {"charges": "+1/0", "above_valence_band_eV": null, "below_conduction_band_eV": null}], "capture_of_a_carrier": {"check_of_the_relaxation_energy": {"method": "r²SCAN in VASP, on its own structures, corrected for each cell's size", "in_the_first_supercell_at_one_k_point_eV": 0.15, "in_128_atoms_with_four_k_points_eV": 0.25}, "doubt": "In r²SCAN a larger supercell with four k-points makes the relaxation energy 67% higher. Neither cell's value is known to be right. This capture's own is the first cell's, so it and the distance, Huang–Rhys factor, barrier and emission that go with it can't be trusted. The zero-phonon line doesn't depend on it.", "charge_before": 2, "captures": "electron", "zero_phonon_line_eV": 1.19, "relaxation_energy_eV": 0.2, "mean_phonon_energy_meV": null, "huang_rhys_factor": null, "classical_barrier_to_nonradiative_capture_eV": null, "emission_peak_if_radiative_eV": null, "emission_width_at_300_K_eV": null}}}, "DD-RSH-CAM": {"method": {"name": "DD-RSH-CAM supercell at one k-point, with the atoms relaxed from where r²SCAN left them after a search in PBEsol, and also from where the other hybrid did, and from the structures that were supplied afterwards, and corrected for its size, with r²SCAN's changes of energy in a larger supercell of 128 atoms at four k-points", "program": "Our DFT code, after the semilocal runs in VASP 6.6.1, with our own scripts for the search, the relaxations and the size correction", "known_error": "As it's run here, against 9 measured levels of interstitials (all in Si or Ge), this method was 0.23 eV off on average, or 20% of the gap (54% at worst), and mostly too high, where guessing mid-gap is 26% off. Any that it didn't find in the gap (2) count as at its edge. That missed our pass mark, since it lacked over a fifth of the levels. It gave no value for 1 more. The tests of the method as it's run here weren't blind: the calculation, and our rules for which values count, were refined after results on those cases had been seen, though nothing was fitted to them."}, "values": {"host_band_gap_eV": 1.57, "stable_charges": [2, 1, 0], "further_charges_may_be_stable": true, "transition_levels": [{"charges": "+2/+1", "above_valence_band_eV": 0.8, "below_conduction_band_eV": 0.77}, {"charges": "+1/0", "above_valence_band_eV": null, "below_conduction_band_eV": null}], "capture_of_a_carrier": {"charge_before": 1, "captures": "hole", "zero_phonon_line_eV": 0.8, "relaxation_energy_eV": 0.33, "mean_phonon_energy_meV": null, "huang_rhys_factor": null, "classical_barrier_to_nonradiative_capture_eV": null, "emission_peak_if_radiative_eV": 0.47, "emission_width_at_300_K_eV": null}}}}, "agreement": "The functionals r²SCAN, HSE06 and DD-RSH-CAM agree that this defect can turn positive (a donor level), and that it is stable at a charge of +2, +1 and 0. A level counts here however deep it is, and needn't dope the crystal. Further charges may be stable in HSE06 and DD-RSH-CAM. The one level that can be compared is (+2/+1): r²SCAN, HSE06 and DD-RSH-CAM put it 10%, 12% and 51% of the way up their gaps, and differ by 41% of the gap. Levels that aren't settled in HSE06 and DD-RSH-CAM are left out of this comparison, and may differ more. These results aren't independent: they share the structures that were supplied, the hybrids otherwise start from r²SCAN's structures and spins, or from each other's, and try no other charge, and r²SCAN takes HSE06's band edges.", "formation_energy_from_the_elements_in_mid_gap": {"about": "The guest comes from its element at 0 K, and any atom that it replaces returns to its own, so no compound limits their chemical potentials. The Fermi level is in the middle of HSE06's gap, and each method has its own lowest charge there. The elements have r²SCAN's structures and magnetic orders in each method, but for weak moments and moves worth under 0.05 eV, and any change that r²SCAN found in a larger supercell is added in each, unless the notes on HSE06 say otherwise. Unless it's noted otherwise, the r²SCAN and rev-vdW-DF2 values are VASP's, shifted by our DFT code's difference from it on single points in r²SCAN. The HSE06 value comes from the same code and supercells as its levels, with no dispersion forces. The rev-vdW-DF2 value comes from single points in VASP on r²SCAN's structures and spins, at each charge within 0.5 eV of the lowest in r²SCAN. HSE06's and rev-vdW-DF2's formation energies haven't been checked against measurements.", "r²SCAN": {"program": "VASP, shifted towards our DFT code", "charge": 1, "energy_eV": 2.4}, "HSE06": {"no_value": "It isn't settled in this method."}, "rev-vdW-DF2": {"program": "VASP, shifted towards our DFT code", "charge": 1, "energy_eV": 2.55}, "agreement": {"on_the_sign": "they agree", "spread_eV": 0.15, "spread_as_percent_of_the_mean_size": 6}}, "explaining_quantities": {"about": "These are for the first supercell, and the charges that came out stable, except those whose energy is only an estimate. Each functional relaxes from the last one's structure, and stops once it's predicted to gain under 8 meV more (16 in r²SCAN, after its first step), so distances may be a few hundredths of an Å off its own minimum, or still the last one's. One k-point can split bonds that should be equal, by as much as 6% for a soft centre in a narrow gap, and so a splitting of that size doesn't show a real distortion. A guest's move off its site may be false too. Orbitals are Kohn–Sham ones at the supercell's one k-point, which misses the band edges, and count from that functional's own valence-band top with no correction for the cell's charge, so they aren't transition levels. The nearest atoms needn't all be bonded.", "host_band_edges_on_r²SCAN's_structure_with_the_mean_potentials_aligned": {"r²SCAN": {"valence_band_top_eV": 0.0, "conduction_band_bottom_eV": 0.93}, "HSE06": {"valence_band_top_eV": -0.17, "conduction_band_bottom_eV": 1.19}}, "host_static_permittivity_in_r²SCAN_principal_values": [13.6, 13.6, 13.6], "r²SCAN": {"moments_and_shares": "within VASP's atomic spheres", "by_charge": {"+2": {"nearest_atoms_Å": {"As": [2.46, 2.47, 2.47, 2.52], "Ga": [2.86, 2.88, 2.88, 2.96, 2.96, 2.99]}, "largest_move_of_a_host_atom_Å": 0.14, "the_cell's_moment_μB": 4, "moment_on_the_guest_μB": 3.12, "highest_filled_orbital": {"eV": -0.14, "percent_on_the_guest": 3}, "lowest_empty_orbital": {"eV": 0.55, "percent_on_the_guest": 71}}, "+1": {"nearest_atoms_Å": {"Ga": [2.52, 2.56, 2.57, 2.57], "As": [2.67, 2.81, 2.84, 2.89, 2.9, 2.96]}, "largest_move_of_a_host_atom_Å": 0.18, "the_cell's_moment_μB": 3, "moment_on_the_guest_μB": 2.78, "highest_filled_orbital": {"eV": 0.1, "percent_on_the_guest": 74}, "lowest_empty_orbital": {"eV": 1.25, "percent_on_the_guest": 74}}, "0": {"nearest_atoms_Å": {"Ga": [2.46, 2.48, 2.52, 2.53], "As": [2.83, 2.84, 2.85, 2.86, 2.86, 2.89]}, "largest_move_of_a_host_atom_Å": 0.06, "the_cell's_moment_μB": 2, "moment_on_the_guest_μB": 2.21, "highest_filled_orbital": {"eV": 0.76, "percent_on_the_guest": 77}, "lowest_empty_orbital": {"eV": 1.8, "percent_on_the_guest": 7}}}}, "HSE06": {"moments_and_shares": "Hirshfeld's and Voronoi's, in our DFT code", "by_charge": {"+2": {"nearest_atoms_Å": {"As": [2.48, 2.48, 2.49, 2.55], "Ga": [2.87, 2.89, 2.89, 2.96, 2.96, 2.98]}, "largest_move_of_a_host_atom_Å": 0.14, "the_cell's_moment_μB": 4, "moment_on_the_guest_μB": 3.32, "highest_filled_orbital": {"eV": -0.23, "percent_on_the_guest": 1}, "lowest_empty_orbital": {"eV": 1.34, "percent_on_the_guest": 52}}, "+1": {"nearest_atoms_Å": {"Ga": [2.55, 2.57, 2.58, 2.59], "As": [2.68, 2.81, 2.84, 2.87, 2.88, 2.94]}, "largest_move_of_a_host_atom_Å": 0.19, "the_cell's_moment_μB": 3, "moment_on_the_guest_μB": 2.8, "highest_filled_orbital": {"eV": -0.21, "percent_on_the_guest": 1}, "lowest_empty_orbital": {"eV": 2.1, "percent_on_the_guest": 12}}}}, "DD-RSH-CAM": {"moments_and_shares": "Hirshfeld's and Voronoi's, in our DFT code", "by_charge": {"+2": {"nearest_atoms_Å": {"As": [2.51, 2.51, 2.52, 2.57], "Ga": [2.88, 2.9, 2.9, 2.97, 2.97, 2.98]}, "largest_move_of_a_host_atom_Å": 0.15, "the_cell's_moment_μB": 4, "moment_on_the_guest_μB": 3.6, "highest_filled_orbital": {"eV": -0.22, "percent_on_the_guest": 1}, "lowest_empty_orbital": {"eV": 1.92, "percent_on_the_guest": 24}}, "+1": {"nearest_atoms_Å": {"Ga": [2.56, 2.58, 2.6, 2.6], "As": [2.69, 2.81, 2.84, 2.86, 2.88, 2.94]}, "largest_move_of_a_host_atom_Å": 0.2, "the_cell's_moment_μB": 3, "moment_on_the_guest_μB": 2.97, "highest_filled_orbital": {"eV": -0.12, "percent_on_the_guest": 46}, "lowest_empty_orbital": {"eV": 2.13, "percent_on_the_guest": 12}}}}}, "structure": {"host": {"relaxed_in": "r²SCAN", "relaxed_by": "our DFT code", "cell": {"a": 5.668}, "sites": [["Ga", "4a", 0, 0, 0], ["As", "4c", 0.25, 0.25, 0.25]], "starting_structure": "a measured one from the Crystallography Open Database"}, "defect_in_r²SCAN": {"supercell_vectors_Å": [[-8.502, 0.0, 8.502], [0.0, 8.502, 8.502], [-8.502, 8.502, 0.0]], "the_16_nearest_atoms_from_the_guest_by_charge_Å": {"+2": [["As", -1.38, -1.51, -1.38], ["As", -1.4, 1.38, 1.5], ["As", 1.5, 1.37, -1.4], ["As", 1.44, -1.48, 1.44], ["Ga", 0.04, 2.86, 0.03], ["Ga", -2.88, -0.04, 0.05], ["Ga", 0.04, -0.04, -2.88], ["Ga", 0.03, -0.04, 2.96], ["Ga", 2.96, -0.05, 0.03], ["Ga", 0.04, -2.99, 0.04], ["As", -1.39, 4.2, -1.4], ["As", -4.22, 1.38, -1.4], ["As", -1.39, 1.38, -4.23], ["As", 1.47, 4.2, 1.47], ["As", -4.22, -1.49, 1.47], ["As", 1.47, -1.49, -4.23]], "+1": [["Ga", 1.42, 1.55, 1.4], ["Ga", 1.5, -1.35, -1.57], ["Ga", -1.58, -1.37, 1.49], ["Ga", -1.45, 1.53, -1.47], ["As", -0.03, -2.67, -0.03], ["As", -0.05, 0.08, 2.81], ["As", 2.84, 0.09, -0.06], ["As", -2.89, 0.09, -0.02], ["As", -0.01, 0.09, -2.9], ["As", -0.03, 2.96, -0.04], ["Ga", 1.39, -4.12, 1.38], ["Ga", -1.46, -4.12, -1.46], ["Ga", 1.4, -1.33, 4.22], ["Ga", 4.24, -1.33, 1.39], ["Ga", -1.47, 1.54, 4.22], ["Ga", -4.29, -1.33, -1.47]], "0": [["Ga", -1.41, 1.41, -1.44], ["Ga", 1.44, 1.42, 1.43], ["Ga", -1.43, -1.48, 1.44], ["Ga", 1.45, -1.48, -1.45], ["As", -2.83, -0.02, 0.0], ["As", 0.01, 2.84, -0.01], ["As", 0.01, -0.02, 2.85], ["As", 0.02, -0.02, -2.86], ["As", 2.86, -0.02, -0.01], ["As", 0.01, -2.89, -0.01], ["Ga", -4.23, 1.39, 1.42], ["Ga", -1.41, 4.23, 1.42], ["Ga", -1.42, 1.39, 4.24], ["Ga", 1.44, 4.23, -1.43], ["Ga", -4.23, -1.45, -1.42], ["Ga", 1.45, 1.39, -4.26]]}}}, "notes": {"on all the methods": ["Charges from +4 to −2 were calculated, in a supercell of 54 atoms whose images lie 12.0 Å apart. There, at one mean-value k-point, away from Γ, VASP relaxed 85 defect structures with PBEsol, and then, with r²SCAN, the best at each charge that the defect held. A relaxation stops, often at its first step in the second functional, once it is predicted to gain under 4 meV more in the first or 8 meV in the second (16 after its first step), and that gain is counted. One that runs out of steps may have up to 50 meV left. The size correction (after Kumagai and Oba) uses a static permittivity of 13.6. Of the structures in PBEsol, 36 began from random places, at charges of +2, +1 and 0. Where PBEsol left other forms near the best there, the lowest few were relaxed in r²SCAN too. Last, eight in PBEsol began from the best structure of a nearby charge. That stage, with its finds carried to nearby charges, lowered the first supercell's own state by 0.29 eV at +2. Since the first supercell's size can decide between close structures, one more of them, at a charge of +1, was relaxed in r²SCAN in a larger one too. No clearly lower state came of that. After all that, two more structures were supplied, since other runs of ours suggested a lower state or a further stable charge. At −1 there was one from a separate search of ours for the same defect, in r²SCAN and HSE06, whose moves of the atoms were copied from a wider supercell. At −2 there was one that we had relaxed from the structure that was supplied at the next charge. Each was relaxed in r²SCAN in the first supercell and, if it was sound there, in the larger one, which decides. That lowered r²SCAN's own state by 0.54 eV at −1 and 1.13 eV at −2.", "But for what was supplied, only its likeliest places and some random ones were calculated, so a lower one may have been missed.", "A guest that takes a host atom's site, and leaves that atom between the others, can count as this defect too, but the search often misses such forms. The values aren't compared with those of the two as separate defects, which may cost less.", "Only the nearest neighbours are listed, so longer bonds may be left out.", "Every value leaves out spin–orbit coupling, which in r²SCAN narrows the host's gap by 0.11 eV (11%).", "The host was relaxed with its symmetry kept. On a coarser k-mesh that both codes took, VASP's gap with the supercell's PAW files differs from our DFT code's in HSE06 by −0.016 eV (−1.2%), and in DD-RSH-CAM by −0.075 eV (−4.7%). The conduction-band bottom is set by our DFT code's gap, so depths below it from VASP's cells would change by as much against VASP's own.", "DD-RSH-CAM's share of exact exchange comes from the electronic permittivity in r²SCAN, and wasn't made self-consistent. Fitted to the screening in the random-phase approximation on r²SCAN's bands, its inverse range is 1.20 Å⁻¹.", "The search can still miss a lower structure. In 91 settled defects of a random sample, twelve further random starting structures at each charge that they held lowered the least energy at some Fermi level by over 0.1 eV in 11, in r²SCAN's first supercell. The median of those falls was 0.4 eV (17% of the gap), and the largest 1.9 eV. Counting unstable charges too, 27 of 424 states fell by over 0.1 eV. This record's values include no such further random structures.", "At a charge of +2, the stage with random starts replaced the search's earlier state, for a gain of under 0.5 eV. That earlier state didn't go on to any larger supercell or hybrid, where it could be the lower. ", "To scale any error here, 0.1 eV is 7.4% of this crystal's gap in HSE06. The tests and other runs of ours that the methods' notes cite mostly used earlier builds of the programs."], "on r²SCAN": ["Aligned by the mean electrostatic potential, HSE06's valence-band top lies 0.17 eV below r²SCAN's, and its conduction-band bottom 0.25 eV above r²SCAN's, whose gap is 0.93 eV with the supercell's settings. Unless it is said below, a deep level stays put while those edges move, so its depth changes by that edge's shift.", "With r²SCAN, VASP also relaxed the states that are stable or nearly so in a larger supercell, of 128 atoms whose images lie 16.0 Å apart, and corrected them likewise. That changed their energies by +0.12 eV at +2, +0.01 eV at +1, +0.01 eV at 0, −0.08 eV at −1 and −0.14 eV at −2. In that cell they and the perfect crystal were last relaxed with four k-points in place of one, which by itself changed their energies by up to 0.07 eV. The results include those changes, while the structures and the relaxation that follows a capture are the first cell's. Any other charge takes the change of the nearest one that was repeated. Counting from the valence-band top, the first cell alone gave (+2/+1) at 0.25 eV; (+1/0) at 1.02 eV. A still larger cell might move (+2/+1) by up to as much again, either way.", "No negative state was found to be stable in the gap (though the crossing (0/−1) lies only 0.38 eV inside the conduction band).", "At a charge of +2, with four unpaired electrons and 86% of the atoms' spin on one Fe, it has 4 As at 2.46 to 2.52 Å and 6 Ga at 2.86 to 2.99 Å. At a charge of +1, with three unpaired electrons and 94% of the atoms' spin on one Fe, it has 4 Ga at 2.52 to 2.57 Å and 6 As at 2.67 to 2.96 Å. At a charge of 0, with two unpaired electrons and 93% of the atoms' spin on one Fe, it has 4 Ga at 2.46 to 2.53 Å and 6 As at 2.83 to 2.89 Å.", "At a charge of 0 the defect can capture a hole from the valence-band top, which frees 1.03 eV. The atoms then move, by 2.5 amu^½ Å in mass-weighted distance, and give 0.17 eV to phonons, so the emission peaks at 0.85 eV. Of that relaxation, 0.04 eV is the correction for the cell's size, mostly for the ions' polarisation beyond it. The motion and its forces are only those within the cell. By the forces that set off that motion, the phonons' mean energy is 23 meV, and so the Huang–Rhys factor is 7.3. That makes the band 0.15 eV wide at half its height in the cold, and 0.23 eV at 300 K. The two states' parabolas cross 1.1 eV up, which is the classical barrier to capture without light. Any error in HSE06's gap passes into these energies. Stiff modes rule the phonons' mean energy, so the Huang–Rhys factor is a lower bound. This isn't the light of a transition within Fe's own d or f shells, which wasn't calculated. In our tests of an earlier version of this method in GaN, emission peaks were 0.15 to 0.9 eV too low, or 4 to 26% of its gap.", "Where Fe has a partly filled d or f shell, its levels are less sure, since r²SCAN misplaces such a shell. That near the valence-band top, and at so high a charge, (+2/+1) may not lie in the gap at all, given the error of the correction for the cell's size.", "The level (+2/+1) lies inside r²SCAN's own valence band, and would leave the gap if it moved with that edge to HSE06's.", "The chemical potentials rest on energies at 0 K in r²SCAN, by our DFT code, of the elements, the host and any competing phases, each relaxed within its symmetry and searched for lower magnetic states in small cells. Those phases were picked from lists of known and predicted crystals by earlier calculations and learned potentials' estimates, so one may have been missed. Unmeasured cells that seem to be only the host with a little of the guest weren't counted."], "on HSE06": ["Our DFT code then relaxed the perfect cell and seven of the defect's structures in HSE06, on the same lattice. The perfect cell's atoms hardly moved. The valence-band top is the perfect cell's highest level, moved by HSE06's step from its k-point to the true top, and the gap of 1.4 eV is HSE06's by our DFT code.", "At each structure's end our DFT code searched for a lower electronic state, with the net spin free. The atoms were held in that search, so it can miss a state that is lower only once they have moved. For the states that count it found none more than 0.03 eV lower.", "Last, this hybrid relaxed the defect straight from each supplied structure. At −1 and −2 that gave the state that counts, whose gain on relaxing is from there.", "With r²SCAN, VASP also relaxed the states that are stable or nearly so in a larger supercell, of 128 atoms whose images lie 16.0 Å apart, and corrected them likewise. That changed their energies by +0.12 eV at +2, +0.01 eV at +1, +0.01 eV at 0, −0.08 eV at −1 and −0.14 eV at −2. In that cell they and the perfect crystal were last relaxed with four k-points in place of one, which by itself changed their energies by up to 0.07 eV. HSE06 wasn't run in that cell, and its energies at those charges are given the same changes. A still larger cell might move a level by up to as much again, either way. Any other charge takes the change of the nearest one that was repeated.", "As the Fermi level rises through the gap, the defect's charge goes from +2 to +1, then 0. (+2/+1) lies 0.17 eV above the valence-band top and 1.19 eV below the conduction-band bottom. (+1/0) isn't settled: at a charge of 0, a further electron may well be held like the one before it, but this method can't show by how much. It isn't known whether the defect can turn negative.", "Counting from the valence-band top, the study from r²SCAN's energies, in the same gap, has (+2/+1) at 0.14 eV; (+1/0) at 1.03 eV.", "At a charge of +2, with four unpaired electrons and 83% of the atoms' spin on one Fe, it has 4 As at 2.48 to 2.55 Å and 6 Ga at 2.87 to 2.98 Å. At a charge of +1, with three unpaired electrons and 93% of the atoms' spin on one Fe, it has 4 Ga at 2.55 to 2.59 Å and 6 As at 2.68 to 2.94 Å.", "The defect's own relaxation in HSE06 gained 0.01 eV at +2, 0.02 eV at +1, 0.00 eV at 0, 0.11 eV at −1 and 0.02 eV at −2.", "At a charge of +2 the defect can capture an electron from the conduction-band bottom, which frees 1.19 eV. The atoms then rearrange, by 17.5 amu^½ Å in mass-weighted distance, and give 0.20 eV to phonons. An atom moves by 1.5 Å or more, even to the nearest copy of the final structure. Any error in HSE06's gap passes into these energies. One pair of parabolas doesn't describe so long a move, so the phonons' energy, the Huang–Rhys factor and the barrier can't be trusted. This isn't the light of a transition within Fe's own d or f shells, which wasn't calculated. This hybrid's light, as it's calculated here, wasn't checked against measurement. In r²SCAN a larger supercell with four k-points makes the relaxation energy 67% higher. Neither cell's value is known to be right. This capture's own is the first cell's, so it and the distance, Huang–Rhys factor, barrier and emission that go with it can't be trusted. The zero-phonon line doesn't depend on it.", "Where Fe has a partly filled d or f shell, its levels are less sure, since its starting structures and spins come mostly from semilocal functionals, and a hybrid too can misplace such a shell. That near the valence-band top, and at so high a charge, (+2/+1) may not lie in the gap at all, given the error of the correction for the cell's size.", "These further numbers aren't settled. By HSE06's own states, at +2, +1, 0, −1 and −2, (+1/0) lies 0.18 eV inside the conduction band."], "on DD-RSH-CAM": ["Our DFT code then relaxed the perfect cell and eight of the defect's structures in DD-RSH-CAM, on the same lattice. The perfect cell's atoms hardly moved. The valence-band top is the perfect cell's highest level, moved by DD-RSH-CAM's step from its k-point to the true top, and the gap of 1.6 eV is DD-RSH-CAM's by our DFT code. DD-RSH-CAM's share of exact exchange falls from 100% at short range to 9% at long range, which is the inverse of the crystal's electronic permittivity, and is half way between at 0.4 Å.", "At each structure's end our DFT code searched for a lower electronic state, with the net spin free. The atoms were held in that search, so it can miss a state that is lower only once they have moved. At a charge of 0 the state that counts is that search's, with four unpaired electrons, and lies 0.08 eV below the state with two unpaired electrons from which the search began, which is part of its gain on relaxing.", "At a charge of 0 the defect was also relaxed from the structure and spin that it has in HSE06, which gave no clearly lower state that it holds tightly. Last, this hybrid relaxed the defect straight from each supplied structure. At −1 that gave the state that counts, whose gain on relaxing is from there. At −2 that came to no usable end.", "With r²SCAN, VASP also relaxed the states that are stable or nearly so in a larger supercell, of 128 atoms whose images lie 16.0 Å apart, and corrected them likewise. That changed their energies by +0.12 eV at +2, +0.01 eV at +1, +0.01 eV at 0, −0.08 eV at −1 and −0.14 eV at −2. In that cell they and the perfect crystal were last relaxed with four k-points in place of one, which by itself changed their energies by up to 0.07 eV. DD-RSH-CAM wasn't run in that cell, and its energies at those charges are given the same changes. A still larger cell might move a level by up to as much again, either way. Any other charge takes the change of the nearest one that was repeated. But the hybrid's state takes +0.01 eV at −2 instead, which is r²SCAN's change for another of its structures or spins.", "As the Fermi level rises through the gap, the defect's charge goes from +2 to +1, then 0. (+2/+1) lies 0.80 eV above the valence-band top and 0.77 eV below the conduction-band bottom. (+1/0) isn't settled: at a charge of 0, a further electron may well be held like the one before it, but this method can't show by how much. It isn't known whether the defect can turn negative.", "Counting from the valence-band top, the study from r²SCAN's energies, in HSE06's gap of 1.4 eV, has (+2/+1) at 0.14 eV; (+1/0) at 1.03 eV. That puts (+2/+1) 1.22 eV and (+1/0) 0.33 eV below HSE06's conduction-band bottom.", "At a charge of +2, with four unpaired electrons and 90% of the atoms' spin on one Fe, it has 4 As at 2.51 to 2.57 Å and 6 Ga at 2.88 to 2.98 Å. At a charge of +1, with three unpaired electrons and 96% of the atoms' spin on one Fe, it has 4 Ga at 2.56 to 2.60 Å and 6 As at 2.69 to 2.94 Å.", "The defect's own relaxation in DD-RSH-CAM gained 0.06 eV at +2, 0.04 eV at +1, 0.20 eV at 0, 0.49 eV at −1 and 0.87 eV at −2.", "At a charge of +1 the defect can capture a hole from the valence-band top, which frees 0.80 eV. The atoms then rearrange, by 17.7 amu^½ Å in mass-weighted distance, and give 0.33 eV to phonons, so the emission peaks at 0.47 eV. Of that relaxation, 0.10 eV is the correction for the cell's size, mostly for the ions' polarisation beyond it. The motion and its forces are only those within the cell. An atom moves by 1.5 Å or more, even to the nearest copy of the final structure. Any error in DD-RSH-CAM's gap passes into these energies. So this capture's relaxation probably includes a step from one well to another, which one pair of parabolas doesn't describe, and no phonon energy, Huang–Rhys factor, barrier or width is given. This isn't the light of a transition within Fe's own d or f shells, which wasn't calculated. This hybrid's light, as it's calculated here, wasn't checked against measurement. This capture's relaxation rests on one k-point in the first supercell, and has no usable check on more. ", "Where Fe has a partly filled d or f shell, its levels are less sure, since its starting structures and spins come mostly from semilocal functionals, and a hybrid too can misplace such a shell.", "These further numbers aren't settled. By DD-RSH-CAM's own states, at +2, +1, 0, −1 and −2, (+1/0) lies 0.26 eV inside the conduction band. The energy of so spread an electron depends on the cell. At its one k-point, the perfect crystal's lowest empty level lies 0.83 eV above the conduction-band bottom, and the electron gains up to 0.15 eV by exchange with itself."]}, "run_times": ["HSE06 single point, with a search for lower states, in our DFT code (54 atoms): 215 s on 8 vCPUs (AMD EPYC).", "HSE06 relaxation, with a search for lower states, in our DFT code, 2 runs (54 to 55 atoms): 106 to 1,934 s each on 8 vCPUs (AMD EPYC, Intel Xeon).", "HSE06 band edges of the host in our DFT code (2 atoms): 6 s on 16 vCPUs (AMD EPYC).", "HSE06 relaxation, with a search for lower states, in our DFT code, 6 runs (54 to 55 atoms): 12 to 39 s each on one H200.", "DD-RSH-CAM single point, with a search for lower states, in our DFT code (54 atoms): 335 s on 8 vCPUs (AMD EPYC).", "DD-RSH-CAM relaxation, with a search for lower states, in our DFT code, 2 runs (54 to 55 atoms): 195 to 16,555 s each on 8 vCPUs (AMD EPYC, Intel Xeon).", "DD-RSH-CAM band edges of the host in our DFT code (2 atoms): 8 s on 16 vCPUs (AMD EPYC).", "DD-RSH-CAM relaxation, with a search for lower states, in our DFT code, 7 runs (54 to 55 atoms): 14 to 138 s each on one H200.", "HSE06 relaxation, with a search for lower states, in our DFT code, 2 runs (55 atoms): 27 to 28 s each on one H100.", "HSE06 single point, with a search for lower states, in our DFT code (55 atoms): 22 s on one H200.", "DD-RSH-CAM relaxation, with a search for lower states, in our DFT code, 2 runs (55 atoms): 94 to 103 s each on one H100.", "DD-RSH-CAM single point, with a search for lower states, in our DFT code (55 atoms): 51 s on one H200.", "HSE06 single point of a reference in our DFT code (1 atoms): 43 s on 8 vCPUs (AMD EPYC).", "r²SCAN single point, with a search for lower states, in our DFT code, 4 runs (54 to 55 atoms): 45 to 427 s each on 8 vCPUs (AMD EPYC, Intel Xeon).", "r²SCAN single point of a reference in our DFT code (1 atoms): 4 s on 8 vCPUs (AMD EPYC)."]}